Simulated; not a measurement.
{"material": "amorphous SiO₂/largely crystalline HfO₂ with an oxide layer of Tm", "family": "dipole layers between amorphous silica and largely crystalline hafnia", "design": {"dopant": "Tm", "codopant": null, "share": 50}, "added_cations_1e14_per_cm2": {"Tm": 7.26}, "method": "Learned potentials made this structure. NEP89 quenched the two films, and PET-MAD relaxed them, and then, with every mass set to 25 u, melted the middle of the stack at 5000 K, held it at 3200 K for 4.5 ps, cooled it to 1400 K in 9 ps and then to 100 K, and relaxed it. r²SCAN in our DFT code at 500 eV (PAW, Γ point, dipole correction) then relaxed it for up to 12 steps, towards 0.12 eV/Å. Atoms tagged 0 stayed where the potentials put them, and those tagged 2 moved as one body. The undoped stacks' and crystalline oxides' values were calculated beforehand in our DFT code, with the same PAW files. A threshold shift is the vacuum step of a blank, which is the same stack with a layer of HfO₂, less this stack's. The learned potential is poor for open 4f shells, so it melted Lu in place of Tm, and only the DFT relaxation tells the two apart. There Tm is trivalent, with its 4f electrons held in the core, so their levels are left out of the gap.", "check_against_measurements": "This method missed its check: for six elements, differences between mean shifts were 0.32 V off, where 0.25 was allowed and predicting no change gives 0.44. That supports a large change's direction, and not its size. The other quantities are unchecked. No measured shift was compared for Tm.", "limits": "There is no silicon channel, gate metal or fixed charge, and the layer was put at the interface by hand. The potentials have no explicit long-range electrostatics. PET-MAD's energies favour large dipoles more than r²SCAN's do, so it probably exaggerates differences between layers. The slab's free faces can set its gap. The melt's height is fixed by an assumed volume for each oxide, which the added thickness mostly repeats.", "note": "This is one small glass. Its step scatters from glass to glass by 0.6 to 1.2 V, depending on the layer, so only the mean of many is a prediction. A state's shares are as our DFT code divides it among the atoms, and another division would give other shares.", "caution": "Some of these results are doubtful; see the notes after them.", "zero_of_the_shifts": "The blank only adds HfO₂ to HfO₂, which should shift nothing, yet its vacuum step lies 0.26 ± 0.05 V from that of the stack with no layer, for an unknown cause. So the zero of these shifts is unsure by about that much, and those from the blank were mostly more negative than the measured ones.", "threshold_shift_of_all_cells_V": {"mean": -0.266, "standard_error": 0.083, "cells": 126, "mean_from_the_stack_with_no_layer": -0.01}, "r2SCAN": {"vacuum_step_hafnia_less_silica_eV": -0.46, "slab_gap_eV": 4.176, "highest_filled_state_shares": {"O": 0.95, "Si": 0.0, "Hf": 0.04, "Tm": 0.0}, "lowest_empty_state_shares": {"O": 0.64, "Si": 0.17, "Hf": 0.04, "Tm": 0.15}, "threshold_shift_V": -0.307, "largest_force_left_eV_per_angstrom": 0.117, "dopants": {"Tm": {"effective_coordination_number": 4.95, "oxygen_bond_angstrom": 2.186, "share_of_its_oxygens_on_Si": 0.45, "share_of_its_oxygens_on_Hf": 0.55}}, "Si_O_Si_bridges": 42, "oxygens_on_one_Si": 12, "O_O_bonds": 0}, "structure_from_the_learned_potentials": {"cell_angstrom": [10.5, 10.5, 29.0], "elements": "O Si Si O O Si Si O O Si O O O O O O Si Si O O O O O Si O O O O O Si O O Si Si Si O O O O O Si O Si O O Si O Si O O O O O O Si Si Si O Si O Si O O O O O Si Si Si O O O O O Hf O O O O O Hf O Hf O Hf O O O O Hf O O O O O Hf O Hf Hf O Hf O O Hf Hf O O O O Hf O O Hf O O Hf Hf O Hf Hf O Hf Hf O O O Hf O O O O Hf O Hf O O Hf Hf O O O O O O Tm O Tm O O O O O Tm Tm O O Tm O O Tm Tm O O Tm", "tags": "10001001011011011111001100001111101001110010110010011001110010110010011122221221212122121122222112222121121211221221121211111121211221122211111111111111111111111111", "positions_angstrom": [[2.066, 2.17, 10.705], [0.858, 0.258, 6.535], [0.683, 7.931, 6.187], [0.767, 7.976, 7.817], [7.905, 0.09, 14.198], [5.648, 7.048, 6.442], [1.409, 3.101, 6.6], [6.433, 3.276, 18.021], [6.904, 7.275, 5.39], [2.355, 9.581, 13.187], [8.439, 10.052, 11.673], [8.52, 2.298, 8.063], [4.479, 1.999, 11.416], [6.1, 0.323, 12.249], [2.857, 6.079, 7.907], [3.387, 8.708, 12.224], [2.97, 2.028, 12.039], [7.298, 9.94, 12.852], [8.949, 7.703, 10.98], [2.025, 9.135, 10.044], [10.346, 3.455, 6.342], [1.143, 9.414, 5.653], [0.858, 9.014, 12.898], [8.567, 9.189, 10.318], [4.306, 6.373, 5.786], [8.108, 4.556, 6.841], [7.948, 8.412, 7.474], [8.141, 2.042, 5.59], [7.112, 9.271, 9.526], [7.578, 2.551, 9.406], [8.49, 2.763, 10.74], [2.898, 4.563, 9.927], [6.582, 6.818, 13.097], [8.178, 8.204, 5.853], [5.403, 0.786, 10.876], [1.36, 10.481, 8.058], [1.685, 6.778, 5.659], [2.554, 0.639, 12.709], [4.551, 10.02, 10.227], [7.772, 6.242, 13.998], [8.206, 0.493, 6.143], [6.148, 6.028, 7.59], [9.664, 3.699, 11.376], [6.993, 0.261, 7.238], [6.733, 8.458, 13.114], [3.513, 8.783, 10.61], [1.627, 2.932, 8.187], [8.802, 3.104, 6.666], [9.92, 9.521, 9.522], [5.395, 8.51, 7.171], [6.852, 3.969, 9.092], [0.295, 3.877, 10.242], [1.408, 6.58, 10.385], [9.749, 0.4, 6.657], [2.838, 5.842, 6.313], [1.76, 3.407, 9.73], [8.184, 6.268, 10.756], [6.777, 6.357, 11.491], [6.639, 9.308, 7.906], [1.596, 1.596, 5.967], [6.435, 2.869, 16.401], [2.412, 4.269, 6.027], [3.872, 7.307, 9.98], [6.46, 1.43, 9.789], [9.667, 7.594, 5.664], [8.064, 9.692, 5.148], [2.726, 6.165, 9.552], [0.899, 9.18, 8.908], [7.376, 5.182, 8.158], [8.262, 6.071, 9.162], [9.186, 5.273, 11.537], [2.88, 3.283, 13.088], [4.594, 6.469, 22.04], [4.264, 8.218, 23.851], [3.115, 9.968, 23.425], [7.072, 4.719, 23.805], [5.286, 3.914, 15.916], [9.517, 8.221, 23.848], [7.115, 9.972, 21.846], [3.244, 4.802, 19.736], [0.451, 1.219, 22.319], [3.341, 6.711, 17.75], [5.708, 4.718, 22.327], [8.516, 1.225, 19.99], [3.118, 2.968, 23.423], [1.82, 4.724, 23.801], [3.668, 9.906, 18.113], [7.121, 6.463, 21.844], [8.554, 8.249, 16.421], [7.461, 9.893, 19.8], [4.591, 2.969, 22.032], [4.59, 9.971, 22.041], [9.842, 6.472, 22.036], [1.819, 1.219, 23.791], [9.516, 4.724, 23.852], [2.111, 9.963, 19.676], [0.584, 8.034, 16.291], [8.371, 6.469, 23.428], [5.706, 1.221, 22.33], [9.514, 1.214, 23.847], [8.369, 2.97, 23.434], [2.726, 5.165, 15.205], [1.866, 2.973, 21.839], [2.286, 2.925, 19.703], [4.772, 8.199, 18.577], [7.121, 2.969, 21.847], [8.828, 6.229, 17.967], [9.842, 2.973, 22.043], [0.753, 4.717, 20.193], [10.008, 1.263, 18.502], [9.835, 9.969, 22.03], [7.075, 8.218, 23.797], [10.108, 4.597, 18.471], [1.866, 9.966, 21.838], [1.87, 6.468, 21.839], [7.49, 3.014, 19.754], [7.369, 6.347, 19.679], [4.26, 1.223, 23.851], [1.746, 6.434, 16.419], [3.118, 6.468, 23.426], [7.754, 3.023, 15.508], [4.775, 1.082, 18.426], [2.145, 6.487, 19.792], [1.014, 10.31, 17.975], [0.925, 2.914, 18.252], [0.739, 1.152, 20.19], [0.456, 4.723, 22.324], [9.455, 0.764, 16.365], [1.822, 8.221, 23.796], [5.152, 6.262, 13.501], [0.71, 8.31, 20.027], [8.369, 9.968, 23.427], [7.072, 1.223, 23.806], [9.799, 8.069, 18.172], [5.964, 8.24, 20.233], [4.262, 4.714, 23.846], [0.455, 8.222, 22.32], [5.704, 8.22, 22.327], [8.908, 9.956, 18.35], [5.999, 1.214, 20.042], [8.474, 8.055, 19.814], [0.344, 6.074, 13.938], [6.235, 9.713, 18.151], [0.216, 4.981, 16.334], [7.664, 10.117, 16.412], [2.623, 9.532, 14.765], [4.774, 4.734, 18.222], [6.015, 4.686, 20.156], [8.923, 2.962, 18.204], [3.76, 2.786, 18.184], [0.76, 1.901, 14.981], [5.964, 1.3, 16.584], [4.361, 4.533, 14.163], [9.166, 1.866, 14.518], [8.59, 4.717, 19.977], [3.283, 1.121, 19.969], [1.091, 3.938, 14.378], [5.988, 6.579, 18.196], [0.831, 6.411, 18.286], [1.032, 10.368, 15.854], [9.213, 6.468, 15.428], [3.3, 8.176, 19.973], [10.031, 3.198, 12.859], [0.381, 7.146, 12.127]]}, "structure_after_r2SCAN": {"cell_angstrom": [10.5, 10.5, 29.0], "elements": "O Si Si O O Si Si O O Si O O O O O O Si Si O O O O O Si O O O O O Si O O Si Si Si O O O O O Si O Si O O Si O Si O O O O O O Si Si Si O Si O Si O O O O O Si Si Si O O O O O Hf O O O O O Hf O Hf O Hf O O O O Hf O O O O O Hf O Hf Hf O Hf O O Hf Hf O O O O Hf O O Hf O O Hf Hf O Hf Hf O Hf Hf O O O Hf O O O O Hf O Hf O O Hf Hf O O O O O O Tm O Tm O O O O O Tm Tm O O Tm O O Tm Tm O O Tm", "tags": "10001001011011011111001100001111101001110010110010011001110010110010011122221221212122121122222112222121121211221221121211111121211221122211111111111111111111111111", "positions_angstrom": [[2.0, 2.061, 10.604], [0.858, 0.258, 6.535], [0.683, 7.931, 6.187], [0.767, 7.976, 7.817], [7.813, -0.126, 14.063], [5.648, 7.048, 6.442], [1.409, 3.101, 6.6], [6.533, 3.014, 17.687], [6.904, 7.275, 5.39], [2.572, 9.49, 13.144], [8.412, 10.035, 11.611], [8.52, 2.298, 8.063], [4.479, 1.976, 11.148], [6.028, 0.288, 12.145], [2.857, 6.079, 7.907], [3.446, 8.525, 12.138], [3.008, 1.887, 11.843], [7.193, 9.831, 12.7], [8.988, 7.682, 10.953], [2.028, 9.081, 10.038], [10.346, 3.455, 6.342], [1.143, 9.414, 5.653], [1.009, 8.971, 13.097], [8.577, 9.153, 10.278], [4.306, 6.373, 5.786], [8.108, 4.556, 6.841], [7.948, 8.412, 7.474], [8.141, 2.042, 5.59], [7.108, 9.228, 9.517], [7.578, 2.549, 9.388], [8.469, 2.762, 10.731], [2.914, 4.503, 9.92], [6.51, 6.709, 12.866], [8.178, 8.204, 5.853], [5.403, 0.726, 10.73], [1.36, 10.481, 8.058], [1.685, 6.778, 5.659], [2.748, 0.454, 12.464], [4.556, 9.946, 10.105], [7.711, 6.127, 13.746], [8.206, 0.493, 6.143], [6.148, 6.028, 7.59], [9.666, 3.679, 11.344], [6.993, 0.261, 7.238], [6.62, 8.346, 12.834], [3.54, 8.703, 10.533], [1.627, 2.932, 8.187], [8.802, 3.104, 6.666], [9.922, 9.533, 9.502], [5.395, 8.51, 7.171], [6.852, 3.969, 9.092], [0.294, 3.858, 10.211], [1.451, 6.528, 10.41], [9.749, 0.4, 6.657], [2.838, 5.842, 6.313], [1.75, 3.374, 9.718], [8.254, 6.24, 10.686], [6.776, 6.265, 11.272], [6.639, 9.308, 7.906], [1.596, 1.596, 5.967], [6.544, 2.548, 16.106], [2.412, 4.269, 6.027], [3.91, 7.243, 9.906], [6.507, 1.372, 9.705], [9.667, 7.594, 5.664], [8.064, 9.692, 5.148], [2.747, 6.109, 9.548], [0.899, 9.18, 8.908], [7.376, 5.182, 8.158], [8.362, 6.035, 9.095], [9.232, 5.261, 11.519], [2.911, 3.102, 12.902], [4.647, 6.041, 21.7], [4.317, 7.79, 23.511], [3.168, 9.541, 23.085], [7.126, 4.291, 23.465], [5.362, 3.548, 15.591], [9.57, 7.794, 23.508], [7.168, 9.544, 21.506], [3.292, 4.38, 19.383], [0.505, 0.791, 21.979], [3.36, 6.327, 17.432], [5.761, 4.29, 21.987], [8.56, 0.808, 19.678], [3.171, 2.54, 23.083], [1.874, 4.296, 23.461], [3.698, 9.48, 17.796], [7.174, 6.035, 21.504], [8.626, 7.854, 16.102], [7.5, 9.482, 19.477], [4.644, 2.541, 21.692], [4.643, 9.544, 21.701], [9.896, 6.044, 21.696], [1.872, 0.791, 23.451], [9.569, 4.296, 23.512], [2.174, 9.554, 19.353], [0.686, 7.76, 16.115], [8.424, 6.041, 23.088], [5.76, 0.793, 21.99], [9.567, 0.787, 23.507], [8.423, 2.542, 23.094], [2.845, 4.789, 15.04], [1.919, 2.545, 21.499], [2.349, 2.507, 19.367], [4.797, 7.779, 18.25], [7.175, 2.541, 21.507], [8.869, 5.813, 17.623], [9.895, 2.545, 21.703], [0.815, 4.288, 19.865], [10.059, 0.853, 18.213], [9.889, 9.541, 21.69], [7.128, 7.791, 23.457], [10.153, 4.168, 18.174], [1.919, 9.538, 21.498], [1.924, 6.04, 21.499], [7.531, 2.61, 19.427], [7.39, 5.924, 19.34], [4.314, 0.795, 23.511], [1.713, 6.074, 16.108], [3.171, 6.04, 23.086], [7.856, 2.806, 15.215], [4.807, 0.649, 18.085], [2.207, 6.063, 19.455], [1.06, 9.936, 17.693], [0.979, 2.497, 17.93], [0.808, 0.744, 19.874], [0.51, 4.295, 21.984], [9.524, 0.402, 16.081], [1.876, 7.793, 23.456], [5.084, 6.152, 13.275], [0.751, 7.897, 19.676], [8.423, 9.54, 23.087], [7.125, 0.795, 23.466], [9.875, 7.674, 17.922], [6.011, 7.813, 19.89], [4.316, 4.287, 23.506], [0.509, 7.794, 21.98], [5.757, 7.792, 21.987], [8.964, 9.537, 18.052], [6.053, 0.805, 19.68], [8.511, 7.628, 19.494], [0.504, 5.942, 13.936], [6.263, 9.309, 17.821], [0.239, 4.536, 16.064], [7.719, 9.718, 16.168], [2.97, 9.512, 14.68], [4.784, 4.349, 17.832], [6.048, 4.281, 19.822], [8.972, 2.542, 17.901], [3.817, 2.361, 17.825], [0.841, 1.524, 14.646], [6.11, 0.977, 16.307], [4.452, 4.299, 13.888], [9.233, 1.532, 14.281], [8.636, 4.314, 19.654], [3.354, 0.708, 19.634], [1.186, 3.558, 14.263], [6.03, 6.179, 17.837], [0.856, 5.985, 17.976], [1.082, 9.949, 15.562], [9.092, 5.995, 15.28], [3.349, 7.752, 19.667], [10.058, 3.12, 12.789], [0.473, 7.102, 12.195]]}, "notes_on_the_results": {"known_limit": "Where our DFT code holds a lanthanide's 4f shell in the core, it uses pslibrary's PAW files with an added f projector. That projector was set by agreement with VASP, so a repeat in VASP isn't wholly independent. "}, "run_times": ["melt and quench of 2 cells with the learned potential PET-MAD, 64 runs (164 atoms): 2,026 to 4,630 s each on 4 vCPUs (AMD EPYC, Intel Xeon).", "r²SCAN relaxation in our DFT code, 127 runs (164 atoms): 117 to 1,345 s each on 16 vCPUs (AMD EPYC, Intel Xeon).", "HSE06 single point in our DFT code, 4 runs (164 atoms): 503 to 930 s each on 16 vCPUs (AMD EPYC, Intel Xeon)."]}